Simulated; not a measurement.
{"formula": "YIr12B6", "space_group": "R-3m", "property": "orbital make-up of the electronic states", "method": {"name": "r²SCAN, with Löwdin's projections of the states", "program": "our DFT code", "known_error": "In our tests on 61 crystals, our DFT code and VASP agreed within 0.05 eV on a centre and 1 point on a share nine times in ten, but another choice of orbitals often changes a share by 10 to 60% of itself, and typically moves a centre by 0.1 eV, or by 0.3 for an early metal's d and 0.7 for a metal's p."}, "notes": ["Our DFT code projects the states on free atoms' orbitals, made orthogonal by Löwdin's method, and our own script averages over energy, so counts and shares are approximate.", "A shell's centre is the mean energy of the middle 80% of its filled states, over all its element's atoms, and its marks are the means around their 10% and 90% points. Its count includes its share of the bonds, so a formally empty shell has one too.", "Energies are from the Fermi level, and states are counted down to −12 eV, or −17 for Y 4d and B 2p. A shell may have gaps between its marks, so its centre is a mean and needn't be a level. Weight in a distant band can pull a mark far out, and the centre too.", "Densities of states are of both spins, and are converged to about 5%, except beside narrow peaks and in dips. Those at the Fermi level are averaged over about 0.1 eV, so beside a steep edge they take in its tail.", "The rest of the states lies in shells that aren't named, such as most elements' outer s, or in no orbital, as between the atoms. Most metals' empty p shells aren't projected on, so their neighbours' counts and shares take in part of that weight.", "The d shell of Y is wide enough to take in part of the neighbours' states, so its weight in the filled states and at the Fermi level can be too high.", "These states are calculated without spin–orbit coupling, which would split Ir 5d."], "structure": {"cell": {"a": 10.251, "c": 8.07}, "sites": [["Y", "3a", 0, 0, 0], ["Ir", "18g", 0.3644, 0, 0.5], ["Ir", "18h", 0.0868, 0.9132, 0.358], ["B", "18h", 0.1452, 0.8548, 0.6254]], "relaxed_in": "r²SCAN", "starting_structure": "a calculated one from the Alexandria database"}, "values": {"filled_shells": {"Y 4d": {"electrons_per_atom": 1.8, "centre_eV": -2.95, "lower_mark_eV": -7.2, "upper_mark_eV": -0.6}, "Ir 5d": {"electrons_per_atom": 7.8, "centre_eV": -3.89, "lower_mark_eV": -7.3, "upper_mark_eV": -1.0}, "B 2p": {"electrons_per_atom": 2.6, "centre_eV": -5.49, "lower_mark_eV": -8.3, "upper_mark_eV": -2.1}}, "states_at_the_fermi_level_per_eV_per_atom": 0.69, "mean_states_per_eV_per_atom_in_ranges_from_the_fermi_level": {"−1.5 to 0 eV": 0.65, "−0.3 to 0 eV": 0.67, "0 to 0.3 eV": 0.52, "0 to 1.5 eV": 0.45}, "shares_at_the_fermi_level_percent": {"Ir 5d": 84, "B 2p": 5, "Y 4d": 3, "the rest": 8}, "states_at_the_fermi_level_per_eV_per_atom_of_its_element": {"Y 4d": 0.41, "Ir 5d": 0.92, "B 2p": 0.1}}, "ground_state": {"method": "r²SCAN", "program": "our DFT code", "energy_above_hull_meV_per_atom": 97, "magnetic_order": "none"}, "notes_on_the_results": {"notes": ["Within 1.5 eV of the Fermi level the density of states, per eV and atom and averaged over about 0.1 eV, is highest (0.99) at −1.45 eV. Within 1.5 eV of the Fermi level it is lowest (0.32) at +0.75 eV."]}, "run_times": {"this_property": ["Our DFT code, r²SCAN single point with density of states (19 atoms, 6×6×6 k-mesh, 11×11×11 k-mesh for the density of states): 53 s on 16 vCPUs (Intel Xeon)."]}}